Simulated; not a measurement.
{"series": "Core levels of the products of the adsorption of ZnEt2 on the bare (100) faces of group IV", "what_changes": "the crystal", "about": "These values are gathered from the members' own records, and the series may have further members that aren't given here. A pair of members is compared in the methods that have both. The methods disagree on it if two put it in opposite orders, each by more than any stated margin, and it's otherwise too close to tell if one is within that margin. Signs are counted likewise. A percentage is null where the mean size is within the margin. Agreement between methods doesn't show that they're right.", "quantities": [{"quantity": "Zn 2p3/2 binding energy from the clean face's vacuum level, in eV", "methods_and_checks": ["Plane-wave PAW DFT in VASP 6.6.1, as the difference of total energies with and without a core hole, corrected on a surface for the hole's periodic images. Each functional takes the same structure, which r²SCAN+rVV10 in our DFT code relaxed, mostly from a learned potential's proposal. Each element's binding energies are tied to one measured line, so the functionals' agreement on their size shows little, and it's their changes between members that test them. The runs have a frozen core, and on our test molecules r²SCAN's 2p shifts of Al, Si, P and S were on average 6 to 7% larger than all-electron PySCF's, by up to 0.6 eV, and some metals' were off by as large a share or more. A small shift whose initial- and final-state parts nearly cancel can be off by a larger one. A member with unlike atoms of an element gives the sort that its note names. Unless the quantity names an element, that atom can be of another element from one member to the next, as the one that binds comes first. Outside metals each face has its own zero, its vacuum level, so a change of binding energy between faces includes that of their potentials, and spectra wouldn't show it as it stands. Members can differ in their site and coverage, and their own records have the known errors."], "members": [{"member": "bare Si₀.₅Ge₀.₅(100), with buckled dimers (p(2×2))", "note": "2p3/2 of Zn in C2H5Zn, bonded to C, and to Ge of the surface; its sort is unchecked against measurements", "r²SCAN": 1027.47, "HSE06": 1027.49, "PBEsol": 1027.31}, {"member": "bare Ge(100), with buckled dimers (p(2×2))", "note": "2p3/2 of Zn in C2H5Zn, bonded to C, and to Ge of the surface; its sort is unchecked against measurements", "r²SCAN": 1026.9, "HSE06": 1026.91, "PBEsol": 1026.78}], "agreement": {"margin": 0.1, "all methods": {"on_each_member's_sign": {"agree": 2, "disagree": 0}, "on_each_pair's_order": {"agree": 1, "disagree": 0}}, "HSE06 against r²SCAN": {"on_each_member's_sign": {"agree": 2, "disagree": 0}, "on_each_pair's_order": {"agree": 1, "disagree": 0}, "mean_difference": 0.015, "mean_absolute_difference_as_percent_of_the_mean_size": 0.0, "mean_absolute_difference_in_changes_between_members_as_percent_of_their_mean_size": 1.8}, "PBEsol against r²SCAN": {"on_each_member's_sign": {"agree": 2, "disagree": 0}, "on_each_pair's_order": {"agree": 1, "disagree": 0}, "mean_difference": -0.14, "mean_absolute_difference_as_percent_of_the_mean_size": 0.0, "mean_absolute_difference_in_changes_between_members_as_percent_of_their_mean_size": 7.0}}}, {"quantity": "shift from free ZnEt2's Zn bonded to 2 C, in eV", "methods_and_checks": ["Plane-wave PAW DFT in VASP 6.6.1, as the difference of total energies with and without a core hole, corrected on a surface for the hole's periodic images. Each functional takes the same structure, which r²SCAN+rVV10 in our DFT code relaxed, mostly from a learned potential's proposal. Each element's binding energies are tied to one measured line, so the functionals' agreement on their size shows little, and it's their changes between members that test them. The runs have a frozen core, and on our test molecules r²SCAN's 2p shifts of Al, Si, P and S were on average 6 to 7% larger than all-electron PySCF's, by up to 0.6 eV, and some metals' were off by as large a share or more. A small shift whose initial- and final-state parts nearly cancel can be off by a larger one. A member with unlike atoms of an element gives the sort that its note names. Unless the quantity names an element, that atom can be of another element from one member to the next, as the one that binds comes first. Outside metals each face has its own zero, its vacuum level, so a change of binding energy between faces includes that of their potentials, and spectra wouldn't show it as it stands. Members can differ in their site and coverage, and their own records have the known errors."], "members": [{"member": "bare Si₀.₅Ge₀.₅(100), with buckled dimers (p(2×2))", "note": "2p3/2 of Zn in C2H5Zn, bonded to C, and to Ge of the surface; counted from free ZnEt2's Zn bonded to 2 C; its sort is unchecked against measurements", "r²SCAN": -0.95, "HSE06": -0.92, "PBEsol": -1.06}, {"member": "bare Ge(100), with buckled dimers (p(2×2))", "note": "2p3/2 of Zn in C2H5Zn, bonded to C, and to Ge of the surface; counted from free ZnEt2's Zn bonded to 2 C; its sort is unchecked against measurements", "r²SCAN": -1.51, "HSE06": -1.5, "PBEsol": -1.59}], "agreement": {"margin": 0.1, "all methods": {"on_each_member's_sign": {"agree": 2, "disagree": 0}, "on_each_pair's_order": {"agree": 1, "disagree": 0}}, "HSE06 against r²SCAN": {"on_each_member's_sign": {"agree": 2, "disagree": 0}, "on_each_pair's_order": {"agree": 1, "disagree": 0}, "mean_difference": 0.02, "mean_absolute_difference_as_percent_of_the_mean_size": 1.6, "mean_absolute_difference_in_changes_between_members_as_percent_of_their_mean_size": 3.6}, "PBEsol against r²SCAN": {"on_each_member's_sign": {"agree": 2, "disagree": 0}, "on_each_pair's_order": {"agree": 1, "disagree": 0}, "mean_difference": -0.095, "mean_absolute_difference_as_percent_of_the_mean_size": 7.7, "mean_absolute_difference_in_changes_between_members_as_percent_of_their_mean_size": 5.4}}}, {"quantity": "C 1s binding energy from the clean face's vacuum level, in eV", "methods_and_checks": ["Plane-wave PAW DFT in VASP 6.6.1, as the difference of total energies with and without a core hole, corrected on a surface for the hole's periodic images. Each functional takes the same structure, which r²SCAN+rVV10 in our DFT code relaxed, mostly from a learned potential's proposal. Each element's binding energies are tied to one measured line, so the functionals' agreement on their size shows little, and it's their changes between members that test them. The runs have a frozen core, and on our test molecules r²SCAN's 2p shifts of Al, Si, P and S were on average 6 to 7% larger than all-electron PySCF's, by up to 0.6 eV, and some metals' were off by as large a share or more. A small shift whose initial- and final-state parts nearly cancel can be off by a larger one. A member with unlike atoms of an element gives the sort that its note names. Unless the quantity names an element, that atom can be of another element from one member to the next, as the one that binds comes first. Outside metals each face has its own zero, its vacuum level, so a change of binding energy between faces includes that of their potentials, and spectra wouldn't show it as it stands. Members can differ in their site and coverage, and their own records have the known errors."], "members": [{"member": "bare Si₀.₅Ge₀.₅(100), with buckled dimers (p(2×2))", "note": "1s of C in C2H5, bonded to 2 H and C, and to Si of the surface; its sort is unchecked against measurements", "r²SCAN": 288.86, "HSE06": 288.85, "PBEsol": 288.89}, {"member": "bare Ge(100), with buckled dimers (p(2×2))", "note": "1s of C in C2H5, bonded to 2 H and C, and to Ge of the surface; its sort is unchecked against measurements", "r²SCAN": 288.89, "HSE06": 288.9, "PBEsol": 288.91}], "agreement": {"margin": 0.1, "all methods": {"on_each_member's_sign": {"agree": 2, "disagree": 0}, "on_each_pair's_order": {"agree": 0, "disagree": 0, "too_close_to_tell": 1}}, "HSE06 against r²SCAN": {"on_each_member's_sign": {"agree": 2, "disagree": 0}, "on_each_pair's_order": {"agree": 0, "disagree": 0, "too_close_to_tell": 1}, "mean_difference": 0.0, "mean_absolute_difference_as_percent_of_the_mean_size": 0.0, "mean_absolute_difference_in_changes_between_members_as_percent_of_their_mean_size": null}, "PBEsol against r²SCAN": {"on_each_member's_sign": {"agree": 2, "disagree": 0}, "on_each_pair's_order": {"agree": 0, "disagree": 0, "too_close_to_tell": 1}, "mean_difference": 0.025, "mean_absolute_difference_as_percent_of_the_mean_size": 0.0, "mean_absolute_difference_in_changes_between_members_as_percent_of_their_mean_size": null}}}, {"quantity": "shift from free ZnEt2's C bonded to 2 H, C and Zn, in eV", "methods_and_checks": ["Plane-wave PAW DFT in VASP 6.6.1, as the difference of total energies with and without a core hole, corrected on a surface for the hole's periodic images. Each functional takes the same structure, which r²SCAN+rVV10 in our DFT code relaxed, mostly from a learned potential's proposal. Each element's binding energies are tied to one measured line, so the functionals' agreement on their size shows little, and it's their changes between members that test them. The runs have a frozen core, and on our test molecules r²SCAN's 2p shifts of Al, Si, P and S were on average 6 to 7% larger than all-electron PySCF's, by up to 0.6 eV, and some metals' were off by as large a share or more. A small shift whose initial- and final-state parts nearly cancel can be off by a larger one. A member with unlike atoms of an element gives the sort that its note names. Unless the quantity names an element, that atom can be of another element from one member to the next, as the one that binds comes first. Outside metals each face has its own zero, its vacuum level, so a change of binding energy between faces includes that of their potentials, and spectra wouldn't show it as it stands. Members can differ in their site and coverage, and their own records have the known errors."], "members": [{"member": "bare Si₀.₅Ge₀.₅(100), with buckled dimers (p(2×2))", "note": "1s of C in C2H5, bonded to 2 H and C, and to Si of the surface; counted from free ZnEt2's C bonded to 2 H, C and Zn; its sort is unchecked against measurements", "r²SCAN": -0.6, "HSE06": -0.61, "PBEsol": -0.72}, {"member": "bare Ge(100), with buckled dimers (p(2×2))", "note": "1s of C in C2H5, bonded to 2 H and C, and to Ge of the surface; counted from free ZnEt2's C bonded to 2 H, C and Zn; its sort is unchecked against measurements", "r²SCAN": -0.56, "HSE06": -0.57, "PBEsol": -0.7}], "agreement": {"margin": 0.1, "all methods": {"on_each_member's_sign": {"agree": 2, "disagree": 0}, "on_each_pair's_order": {"agree": 0, "disagree": 0, "too_close_to_tell": 1}}, "HSE06 against r²SCAN": {"on_each_member's_sign": {"agree": 2, "disagree": 0}, "on_each_pair's_order": {"agree": 0, "disagree": 0, "too_close_to_tell": 1}, "mean_difference": -0.01, "mean_absolute_difference_as_percent_of_the_mean_size": 1.7, "mean_absolute_difference_in_changes_between_members_as_percent_of_their_mean_size": null}, "PBEsol against r²SCAN": {"on_each_member's_sign": {"agree": 2, "disagree": 0}, "on_each_pair's_order": {"agree": 0, "disagree": 0, "too_close_to_tell": 1}, "mean_difference": -0.13, "mean_absolute_difference_as_percent_of_the_mean_size": 22.4, "mean_absolute_difference_in_changes_between_members_as_percent_of_their_mean_size": null}}}, {"quantity": "shift from free ZnEt2's C bonded to 3 H and C, in eV", "methods_and_checks": ["Plane-wave PAW DFT in VASP 6.6.1, as the difference of total energies with and without a core hole, corrected on a surface for the hole's periodic images. Each functional takes the same structure, which r²SCAN+rVV10 in our DFT code relaxed, mostly from a learned potential's proposal. Each element's binding energies are tied to one measured line, so the functionals' agreement on their size shows little, and it's their changes between members that test them. The runs have a frozen core, and on our test molecules r²SCAN's 2p shifts of Al, Si, P and S were on average 6 to 7% larger than all-electron PySCF's, by up to 0.6 eV, and some metals' were off by as large a share or more. A small shift whose initial- and final-state parts nearly cancel can be off by a larger one. A member with unlike atoms of an element gives the sort that its note names. Unless the quantity names an element, that atom can be of another element from one member to the next, as the one that binds comes first. Outside metals each face has its own zero, its vacuum level, so a change of binding energy between faces includes that of their potentials, and spectra wouldn't show it as it stands. Members can differ in their site and coverage, and their own records have the known errors."], "members": [{"member": "bare Si₀.₅Ge₀.₅(100), with buckled dimers (p(2×2))", "note": "1s of C in C2H5, bonded to 3 H and C; counted from free ZnEt2's C bonded to 3 H and C; its sort is unchecked against measurements", "r²SCAN": -0.97, "HSE06": -0.99, "PBEsol": -1.06}, {"member": "bare Ge(100), with buckled dimers (p(2×2))", "note": "1s of C in C2H5, bonded to 3 H and C; counted from free ZnEt2's C bonded to 3 H and C; its sort is unchecked against measurements", "r²SCAN": -0.9, "HSE06": -0.91, "PBEsol": -1.02}], "agreement": {"margin": 0.1, "all methods": {"on_each_member's_sign": {"agree": 2, "disagree": 0}, "on_each_pair's_order": {"agree": 0, "disagree": 0, "too_close_to_tell": 1}}, "HSE06 against r²SCAN": {"on_each_member's_sign": {"agree": 2, "disagree": 0}, "on_each_pair's_order": {"agree": 0, "disagree": 0, "too_close_to_tell": 1}, "mean_difference": -0.015, "mean_absolute_difference_as_percent_of_the_mean_size": 1.6, "mean_absolute_difference_in_changes_between_members_as_percent_of_their_mean_size": null}, "PBEsol against r²SCAN": {"on_each_member's_sign": {"agree": 2, "disagree": 0}, "on_each_pair's_order": {"agree": 0, "disagree": 0, "too_close_to_tell": 1}, "mean_difference": -0.105, "mean_absolute_difference_as_percent_of_the_mean_size": 11.2, "mean_absolute_difference_in_changes_between_members_as_percent_of_their_mean_size": null}}}, {"quantity": "shift from the substrate's own line, of a surface atom that the species has changed, in eV", "methods_and_checks": ["Plane-wave PAW DFT in VASP 6.6.1, as the difference of total energies with and without a core hole, corrected on a surface for the hole's periodic images. Each functional takes the same structure, which r²SCAN+rVV10 in our DFT code relaxed, mostly from a learned potential's proposal. Each element's binding energies are tied to one measured line, so the functionals' agreement on their size shows little, and it's their changes between members that test them. The runs have a frozen core, and on our test molecules r²SCAN's 2p shifts of Al, Si, P and S were on average 6 to 7% larger than all-electron PySCF's, by up to 0.6 eV, and some metals' were off by as large a share or more. A small shift whose initial- and final-state parts nearly cancel can be off by a larger one. A member with unlike atoms of an element gives the sort that its note names. Unless the quantity names an element, that atom can be of another element from one member to the next, as the one that binds comes first. Outside metals each face has its own zero, its vacuum level, so a change of binding energy between faces includes that of their potentials, and spectra wouldn't show it as it stands. Members can differ in their site and coverage, and their own records have the known errors."], "members": [{"member": "bare Si₀.₅Ge₀.₅(100), with buckled dimers (p(2×2))", "note": "3d5/2 of surface Ge bonded to 3 Si, and to Zn of the species; its sort is unchecked against measurements", "r²SCAN": -0.11, "HSE06": -0.08, "PBEsol": -0.08}, {"member": "bare Ge(100), with buckled dimers (p(2×2))", "note": "3d5/2 of surface Ge bonded to 3 Ge, and to C of the species; its sort is unchecked against measurements", "r²SCAN": 0.15, "HSE06": 0.18, "PBEsol": 0.12}], "agreement": {"margin": 0.1, "all methods": {"on_each_member's_sign": {"agree": 1, "disagree": 0, "too_close_to_tell": 1}, "on_each_pair's_order": {"agree": 1, "disagree": 0}}, "HSE06 against r²SCAN": {"on_each_member's_sign": {"agree": 1, "disagree": 0, "too_close_to_tell": 1}, "on_each_pair's_order": {"agree": 1, "disagree": 0}, "mean_difference": 0.03, "mean_absolute_difference_as_percent_of_the_mean_size": 23.1, "mean_absolute_difference_in_changes_between_members_as_percent_of_their_mean_size": 0.0}, "PBEsol against r²SCAN": {"on_each_member's_sign": {"agree": 1, "disagree": 0, "too_close_to_tell": 1}, "on_each_pair's_order": {"agree": 1, "disagree": 0}, "mean_difference": 0.0, "mean_absolute_difference_as_percent_of_the_mean_size": 23.1, "mean_absolute_difference_in_changes_between_members_as_percent_of_their_mean_size": 23.1}}}]}